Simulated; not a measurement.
{"formula": "Cs2NaBiF6", "space_group": "Fm-3m", "property": "Seebeck coefficient against doping and temperature", "of": {"carriers": "holes"}, "method": {"name": "Boltzmann equation at a constant relaxation time, on r²SCAN's bands with spin–orbit coupling", "program": "The DFT code and BoltzTraP2 26.3.1", "known_error": "In our only tests with gaps over 1 eV in r²SCAN, on three oxides and TiCoSb, whose gaps reach 2.2 eV, it fell short of all 14 measured coefficients, typically by a third."}, "notes": ["BoltzTraP2 interpolated the bands from 60 k-points that symmetry leaves distinct, and misses further points near the edges by about 1 meV.", "Each mass is that of one parabolic band with as many holes and the same conductivity or Seebeck coefficient.", "While one sign of carrier conducts, the coefficient depends on how the relaxation time changes with energy, and not on its length. The second set of values has scattering in proportion to the density of states, which in doped crystals missed measurements by more, nearly always falling short, and sometimes had the wrong sign.", "Doping only moves the Fermi level in the static crystal's bands, which is crude at 10²¹ per cm³. Phonon drag and polarons are left out, and whether the crystal can be so doped or so heated isn't calculated.", "The remaining notes are on the crystal's structure and ground state.", "Without spin–orbit coupling, the gap in r²SCAN of a compound of Pb, Bi or Po can be far wider than the real one, as it is in PbTe and Bi₂Te₃.", "With spin–orbit coupling a gap in r²SCAN is usually too narrow, so it needn't be nearer the real one than the gap without."], "caution": "Some of these results are doubtful; see the notes after them.", "values": {"net_doping_per_cm3": [1e+18, 1e+19, 1e+20, 1e+21], "seebeck_coefficient_microvolt_per_K": {"300 K": [805, 606, 408, 205], "600 K": [827, 629, 430, 227], "900 K": [833, 634, 436, 232]}, "seebeck_coefficient_with_scattering_by_density_of_states_microvolt_per_K": {"300 K": [846, 648, 450, 253], "600 K": [893, 694, 496, 294], "900 K": [900, 701, 502, 300]}, "conductivity_over_relaxation_time_1e18_per_ohm_m_s": {"300 K": [0.0042, 0.042, 0.42, 4.1], "600 K": [0.0038, 0.038, 0.38, 3.7], "900 K": [0.0035, 0.035, 0.35, 3.4]}, "fermi_level_below_the_valence_band_top_eV": {"300 K": [-0.19, -0.13, -0.07, -0.01], "600 K": [-0.42, -0.3, -0.18, -0.05], "900 K": [-0.65, -0.47, -0.29, -0.1]}, "conductivity_mass_in_electron_masses": {"300 K": [6.7, 6.7, 6.7, 6.8], "600 K": [7.4, 7.4, 7.4, 7.5], "900 K": [8.1, 8.1, 8.1, 8.3]}, "seebeck_mass_in_electron_masses": {"300 K": [11, 11, 11, 10], "600 K": [6.6, 6.6, 6.6, 6.0], "900 K": [4.6, 4.6, 4.6, 4.2]}, "highest_power_factor_over_relaxation_time_1e10_W_per_m_K2_s": {"300 K": 17, "600 K": 19, "900 K": 18}, "doping_at_that_power_factor_per_cm3": {"300 K": 1e+21, "600 K": 1e+21, "900 K": 1e+21}, "seebeck_coefficient_at_that_power_factor_microvolt_per_K": {"300 K": 205, "600 K": 227, "900 K": 232}, "gap_of_these_bands_eV": 4.33}, "structure": {"cell": {"a": 9.154}, "sites": [["Cs", "8c", 0.25, 0.25, 0.25], ["Na", "4a", 0, 0, 0], ["Bi", "4b", 0.5, 0.5, 0.5], ["F", "24e", 0.2524, 0, 0]], "relaxed_in": "r²SCAN", "starting_structure": "a measured one from the Crystallography Open Database"}, "ground_state": {"method": "r²SCAN", "program": "dft", "energy_above_hull_meV_per_atom": 0, "magnetic_order": "none"}, "notes_on_the_results": {"notes": ["The holes are so heavy that they may hop rather than move in bands, which the calculation assumes.", "The bands have a gap of 4.33 eV, against a gap of 5.56 eV without spin–orbit coupling.", "Within 0.3 eV of their top, the valence bands have maxima at W (one valley). Valleys with a barrier of under 15 meV between them count as one.", "The highest power factor is sought among the dopings of 10¹⁷ to 10²¹ per cm³ that give the coefficient the carriers' own sign, and leave the Fermi level within 0.5 eV of the gap. At 300, 600 and 900 K it is still rising at one of those limits."]}, "run_times": {"this_property": ["r²SCAN+SOC single point with band energies, 2 runs (10 atoms, 4×4×4 k-mesh): 7 s (bands at 16 k-points) and 12 s (bands at 84 k-points) on 16 vCPUs (AMD EPYC).", "BoltzTraP2, band interpolation and Boltzmann transport (10 atoms, 2 bands, 60 irreducible k-points): 3 s on 4 vCPUs (Intel Xeon).", "BoltzTraP2, band interpolation and search for valleys (10 atoms, 2 bands, 60 irreducible k-points): 2 s on 4 vCPUs (Intel Xeon).", "Together these used 5.4 vCPU-minutes."]}}